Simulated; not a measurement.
{"step": "SiF3N(CH3)2* → N(CH3)2* + SiF3*", "face": "NbSi₂(10-12)", "about": "Part of a network of reactions for the thermal atomic layer deposition of NbSi2 on itself. The slab was cut from the crystal at rev-vdW-DF2's lattice (a = 4.810, c = 6.607 Å), and is 7.6 Å thick, with its lowest 52% of atoms held and Si outermost. In rev-vdW-DF2 it had the lowest surface energy, by only 1 to 3%, of 24 endings of 6 low-index faces that aren't polar, each in its smallest cell, at chemical potentials midway between those of the film's equilibria with its two neighbouring solids. In rev-vdW-DF2's tests of this slab with Cl, CO and an adatom, a finer k-mesh than the energies' moved an energy of adsorption by up to 0.006 eV (0.5%), a wider cell (where the site was the same) by 0.01 eV (1.0%), and more held layers by 0.03 eV (2.5%), where the percentages are of those energies' mean size.", "method": "Plane-wave PAW DFT in our DFT code. rev-vdW-DF2 made the structures and vibrations, from starts that learned potentials proposed, and r²SCAN+rVV10, optB88-vdW and RPBE are single points on those structures. optB88-vdW is close kin to rev-vdW-DF2, so their agreement shows little, and RPBE has no dispersion, so it binds large fragments too weakly. A star marks what is adsorbed. Each fragment is alone in its cell on a clean face, where a film that grows is crowded and rough. Energies are electronic, with no zero-point energy unless they say so. The slab is Nb27Si60, with its lowest 45 atoms held, in a cell of 1.53 nm² by 25 Å, with a dipole correction. Its k-mesh is 2×2 shifted for structures and 3×3 shifted for energies, which are extrapolated from a Gaussian smearing of 0.2 eV. Each energy had a search for lower electronic states. rev-vdW-DF2's also tested for a magnet, and the other methods have spin only where it found one. Wavenumbers are with the slab held still, so by the reduced mass the stretch of a bond to one of its atoms is too low, by up to about half where that atom is much the lighter. Reactants and products are each at their lowest found, and apart, from runs that aren't among those timed here. For a metal complex that any cycle doses, a whole silane, H2, O2, O3 and N2O, that is only among the forms in which it lands from the gas. Free molecules and solids were relaxed in rev-vdW-DF2 too, in cells and meshes of their own, and each method has one cutoff for them and the slab. Atoms count as bonded within 1.22 times the sum of their covalent radii plus 0.1 Å, and hollows of different stacking aren't told apart.", "search": "The learned potential PET-MAD began 18 scans and 40 guesses with the bonds half made, and refined the lowest, which it also tried at 24 other places. Another learned potential climbed from 32 copies of the lowest tops. DFT tried 4 of the lowest paths, and a lower one may exist. Moves between sites and conformers are taken to be faster than the step. One calculator jumped between all these structures, which is the likely cause of any warning on its trajectory's energy.", "known_errors": ["Against 15 barriers of small molecules on Ru, Rh, Ir and NiAl, derived from measurements (three are those of functionals that match molecular beams, one of them RPBE), the mean absolute error was 0.41 eV (46% of the mean size) in rev-vdW-DF2, 0.50 (55%) in r²SCAN+rVV10, 0.35 (39%) in optB88-vdW and 0.16 (18%) in RPBE. On average rev-vdW-DF2 put the 7 from the gas 0.56 eV (77%) too low, the 5 splittings on the surface 0.29 eV (31%) too low and the 3 recombinations 0.28 eV (22%) too high. In rev-vdW-DF2, 29 differences between them of over 0.2 eV (0.87 on average) were 58% off, and 86% had the right sign. So rev-vdW-DF2 missed our pass mark (0.2 eV and 25%, with differences under 50% off and 85% right in sign). RPBE met it. Trends between faces are barely tested. No measured case had a halogen, a precursor or a large ligand, or was on Mo or a silicide.", "A random 162 steps were searched again on PET-MAD alone, about three times as hard and from another seed. In rev-vdW-DF2 its top was over 0.1 eV lower (about 14% of a typical barrier) in 24, and that much higher in 11. Only 10 of the lower ones were converged saddles that lead to the products, and those were at most 0.5 eV lower.", "As a test of the program alone, VASP made r²SCAN+rVV10 single points on the same structures for 1099 steps of smaller fragments without spin. Its barriers differed from our DFT code's by a mean 0.004 eV (0.6% of their mean size), and by at most 0.03."], "outcome": "The top is a saddle that was converged on DFT's forces, with a negative curvature along its mode. DFT relaxations from its two sides gave the structures before and after it. Those could stop at 0.05 eV/Å, so either may be a shelf and no true minimum. It's the highest point of a path of several stages, not all of which DFT followed. The reactants are still whole on both sides of this saddle, so it only changes how they're bound. A further search went on from there towards the products, and its top lies 0.35 eV lower in rev-vdW-DF2.", "top_above_the_reactants_eV": {"rev-vdW-DF2": 0.56, "r²SCAN+rVV10": 0.55, "optB88-vdW": 0.61, "RPBE": 0.83, "range": "0.28 eV, 44% of their mean size (0.06 eV without RPBE)"}, "top_above_the_free_molecule_eV": {"rev-vdW-DF2": -0.01, "r²SCAN+rVV10": -0.07, "optB88-vdW": -0.04, "RPBE": 1.13, "range": "1.20 eV, 384% of their mean size (0.06 eV without RPBE)", "signs": "differ, but only by RPBE's"}, "reaction_energy_eV": {"rev-vdW-DF2": -0.73, "r²SCAN+rVV10": -0.7, "optB88-vdW": -0.64, "RPBE": -0.48, "range": "0.25 eV, 39% of their mean size (0.09 eV without RPBE)", "signs": "agree"}, "rates": {"about": "By transition-state theory, at kT/h over the highest in free energy of the top and the two sides, with no tunnelling, diffusion or count of equivalent paths. Where two fragments meet, a constant is per site, and is to be multiplied by both coverages. The adsorbate's atoms vibrate harmonically on a rigid slab, with imaginary modes and those under 50 cm⁻¹ raised to that, which understates the entropy of what is loosely bound.", "°C": [200, 300, 400], "forward": {"rev-vdW-DF2_zero_point_change_to_the_top_eV": -0.02, "rev-vdW-DF2_prefactor_over_the_top_at_300_°C_per_s": "3.0e+11", "log10_rate_constant_per_s": {"rev-vdW-DF2": [5.7, 6.7, 7.4], "r²SCAN+rVV10": [5.8, 6.8, 7.5], "optB88-vdW": [5.1, 6.2, 7.0], "RPBE": [2.9, 4.4, 5.4], "range": [2.9, 2.4, 2.1], "range_without_RPBE": [0.7, 0.6, 0.5]}}, "backward": {"rev-vdW-DF2_zero_point_change_to_the_top_eV": 0.01, "rev-vdW-DF2_prefactor_over_the_top_at_300_°C_per_s": "1.7e+12", "log10_rate_constant_per_s": {"rev-vdW-DF2": [-1.7, 0.7, 2.4], "r²SCAN+rVV10": [-1.2, 1.1, 2.8], "optB88-vdW": [-1.3, 1.0, 2.7], "RPBE": [-1.8, 0.6, 2.3], "range": [0.6, 0.5, 0.5], "range_without_RPBE": [0.5, 0.4, 0.4]}}, "from_the_gas": {"about": "Of an ideal gas that is trapped at every collision, and then either leaves or takes this step, on 15 sites a nm².", "collisions_per_site_and_s_at_10_Pa": [7100.0, 6500.0, 6000.0], "log10_chance_per_collision": {"rev-vdW-DF2": [-5.9, -5.8, -5.7], "r²SCAN+rVV10": [-5.3, -5.3, -5.2], "optB88-vdW": [-5.6, -5.5, -5.4], "RPBE": [-18.0, -15.8, -14.2], "range": [12.7, 10.5, 9.0], "range_without_RPBE": [0.6, 0.5, 0.5]}}}, "in_rev-vdW-DF2": {"apart": {"SiF3N(CH3)2*": "no bond to the slab", "N(CH3)2*": "N to 1 Nb and 1 Si", "SiF3*": "Si to 1 Nb"}, "along_the_path": {"before": {"eV_against_the_top_on_the_structures_mesh": -0.42, "parting_N5–Si10_Å": 1.69, "bonded": "no bond to the slab"}, "top": {"eV_against_the_top_on_the_structures_mesh": 0.0, "parting_N5–Si10_Å": 1.87, "bonded": "N to 1 Si; Si to 1 Si"}, "after": {"eV_against_the_top_on_the_structures_mesh": -0.44, "parting_N5–Si10_Å": 2.1, "bonded": "N to 1 Si; Si to 1 Nb and 1 Si; F to 1 Nb"}}, "at_the_top": {"bonds_to_the_slab_Å": {"N5–Si(s)": [2.04], "Si10–Si(s)": [2.84]}, "own_bonds_Å": {"C1–N5": 1.51, "N5–C6": 1.5, "N5–Si10": 1.87, "Si10–F11": 1.62, "Si10–F12": 1.61, "Si10–F13": 1.61}, "bader_charge_e": -0.32, "bader_charges_e": {"C1": 0.25, "N5": -1.48, "C6": 0.25, "Si10": 3.03, "F11": -0.84, "F12": -0.86, "F13": -0.89}, "work_function_eV": {"clean": 4.98, "with_it": 4.75}, "largest_move_of_a_slab_atom_Å": 0.13, "wavenumbers_cm-1": "68i 39 55 69 93 116 153 196 217 237 266 282 287 319 384 400 469 562 746 798 825 901 966 1075 1079 1148 1191 1382 1407 1416 1428 1435 1448 2934 2937 3010 3012 3022 3050", "structure_Å": "C1 0.00 0.00 2.20; H2 -0.70 0.71 1.73; H3 -0.11 0.02 3.29; H4 1.02 0.28 1.91; N5 -0.31 -1.38 1.68; C6 -1.66 -1.79 2.18; H7 -1.66 -1.81 3.28; H8 -2.41 -1.06 1.83; H9 -1.93 -2.78 1.79; Si10 0.92 -2.60 2.37; F11 0.92 -1.98 3.87; F12 0.33 -4.04 2.77; F13 2.49 -2.36 2.07; Si(s) -0.36 -1.24 -0.36; Si(s) 0.91 -4.11 -0.03"}}, "notes": ["SiF3N(CH3)2* is taken as it lands from the gas, with no full bond from its Si to the slab. A form with one may be much lower, and may be the one in which it lands on another face.", "In RPBE the reactant lies above the free molecule at this structure, so that method's rates here mean little."], "run_times": ["a search for a fragment's poses with the learned potential PET-MAD (100 atoms): 703 s on 16 vCPUs (AMD EPYC).", "a search for a step's saddles with the learned potential PET-MAD, 2 runs (100 atoms): 1,349 to 3,416 s each on 16 vCPUs (Intel Xeon).", "rev-vdW-DF2 search for a saddle and its ends in our DFT code, with the learned potential PET-MAD choosing the steps, 3 runs (100 atoms): 884 to 1,989 s each on 16 vCPUs (AMD EPYC, Intel Xeon).", "rev-vdW-DF2 relaxation of a slab in our DFT code (87 atoms): 33 s on 16 vCPUs (AMD EPYC).", "rev-vdW-DF2 single point on a slab in our DFT code, with a search for lower electronic states, 3 runs (87 to 100 atoms): 16 to 716 s each on 16 vCPUs (AMD EPYC, Intel Xeon).", "r²SCAN+rVV10 single point on a slab in our DFT code, with a search for lower electronic states, 2 runs (87 to 100 atoms): 89 to 490 s each on 16 vCPUs (AMD EPYC, Intel Xeon).", "optB88-vdW single point on a slab in our DFT code, with a search for lower electronic states, 2 runs (87 to 100 atoms): 48 to 191 s each on 16 vCPUs (AMD EPYC, Intel Xeon).", "RPBE single point on a slab in our DFT code, with a search for lower electronic states, 2 runs (87 to 100 atoms): 24 to 86 s each on 16 vCPUs (AMD EPYC, Intel Xeon).", "searches for saddles and their ends with a learned potential, and not DFT (100 atoms): 26 s on one shared H100.", "rev-vdW-DF2 force constants of an adsorbate by finite differences in our DFT code, 3 runs (100 atoms): 474 to 1,448 s each on 16 vCPUs (AMD EPYC, Intel Xeon)."]}